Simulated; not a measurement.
{"formula": "Cr4RuIr", "space_group": "F-43m", "property": "electric field gradients and quadrupole couplings", "method": {"name": "r²SCAN", "program": "dft", "known_error": "In our tests on 74 crystals, 83 quadrupole couplings of various elements lay typically 10% from the measured ones, and within 25% four times in five, though small ones can be far off."}, "notes": ["The gradients are for atoms at rest. Vzz is the tensor's principal value of largest size. A coupling is the size of eQVzz/h, for the isotope's tabulated quadrupole moment Q (Stone, IAEA, INDC(NDS)-0833, 2021).", "Spin–orbit coupling is left out, which can move the gradients at and beside Ir. In our tests it moved some heavy elements' by next to nothing, and Bi's in Bi₂Se₃ by over half.", "The remaining notes are on the crystal's structure and ground state.", "r²SCAN puts the magnetic metals Cr, Fe and Co too low in energy beside many of their compounds, so one that has been made can seem unstable, most of all where that element is among its competing phases."], "values": {"sites": {"Cr": {"Vzz_1e21_V_per_m2": -4.94, "asymmetry": 0.0, "Vzz_axis": "along ⟨111⟩", "isotope": "53Cr", "quadrupole_coupling_size_MHz": 17.9, "highest_NQR_line_MHz": 8.96}, "Ru": {"Vzz_1e21_V_per_m2": 0.0}, "Ir": {"Vzz_1e21_V_per_m2": 0.0}}}, "structure": {"cell": {"a": 6.622}, "sites": [["Cr", "16e", 0.6253, 0.6253, 0.6253], ["Ru", "4a", 0, 0, 0], ["Ir", "4c", 0.25, 0.25, 0.25]], "relaxed_in": "r²SCAN", "starting_structure": "a calculated one from the Alexandria database"}, "ground_state": {"method": "r²SCAN", "program": "dft", "energy_above_hull_meV_per_atom": 192, "magnetic_order": "none"}, "notes_on_the_results": {"notes": ["Among the atoms of Cr, Vzz lies along 4 different directions.", "By Löwdin's projections, Cr's d orbitals hold 5.22 electrons, and dxy + dx²−y² − (dxz + dyz)/2 − dz² is −0.31, with z along the axis of Vzz. These counts move charge from anions to cations, so they compare only between sites with like neighbours, and to about 0.03 electron. A positive imbalance makes Vzz more positive, but uneven p orbitals, which aren't counted, often outweigh it."]}, "run_times": {"this_property": ["r²SCAN single point with electric field gradients, 2 runs (6 atoms): 17 s (14×14×14 k-mesh) and 26 s (5,488 k-points) on 4 vCPUs (AMD EPYC).", "r²SCAN single point (6 atoms, 11×11×11 k-mesh): 10 s on 4 vCPUs (AMD EPYC).", "Together these used 3.5 vCPU-minutes."]}}